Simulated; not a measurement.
{"formula": "VRhAs", "space_group": "Pnma", "property": "pair of antisites", "of": {"defect": "Rh and V on each other's sites", "charge": 0}, "method": {"name": "r²SCAN supercell, relaxed in a fixed cell", "program": "dft", "known_error": "It wasn't checked against measurement; in our tests larger cells changed it by up to 0.52 eV, and may change it by more where the two atoms aren't neighbours or leave their sites."}, "notes": ["Two nearby atoms of unlike elements, from among As, Rh and V, were exchanged in an antiferromagnetic supercell of 72 atoms that repeats every 10.3 Å, and all atoms were relaxed in the fixed cell.", "Only the neutral defect was calculated, though in a crystal with a gap a charged one may cost less.", "The remaining notes are on the crystal's structure and ground state.", "r²SCAN can choose the wrong magnetic order, or give one to a crystal that really has none."], "caution": "The crystal's structure or ground state is in some doubt; see the notes after the results.", "structure": {"cell": {"a": 6.254, "b": 3.879, "c": 7.267}, "sites": [["V", "4c", 0.0299, 0.25, 0.1787], ["Rh", "4c", 0.1461, 0.25, 0.5633], ["As", "4c", 0.2538, 0.25, 0.8781]], "relaxed_in": "r²SCAN", "starting_structure": "a calculated one from the Materials Project"}, "values": {"energy_to_exchange_two_nearby_atoms_eV": 1.53}, "ground_state": {"method": "r²SCAN", "program": "dft", "energy_above_hull_meV_per_atom": 0, "magnetic_order": "antiferromagnetic"}, "notes_on_the_results": {"notes": ["The cheapest pair is Rh–V (2.89 Å), whose exchange takes 1.53 eV.", "The mean distance to the atoms that were nearest to each site goes from 2.44 to 2.44 Å with V on Rh's site (4 As) and from 2.73 to 2.73 Å with Rh on V's site (1 V and 5 As, which end at 2.53 to 2.88 Å).", "The exchanged atoms' moments: V +1.5 μB, against +2.0 on its own site. Each is counted in a sphere whose size follows the atom's shortest bond, so part of a change can come from that. The crystal's gap in r²SCAN is 0.12 eV, and the swap leaves 1.0 empty states in it, about 0.1 eV above the valence band.", "A learned potential (PET-OMat) gave DFT its first guesses, and found no other low minimum by pushing the atoms around this pair, leaving aside any in which it goes back. Also relaxed: Rh–V (2.91 Å), 0.12 eV higher; Rh–V (2.98 Å), 0.15 eV higher; Rh–V (2.93 Å), 0.33 eV higher. Further pairs were relaxed only with that potential, which puts As–V (2.59 Å), As–V (2.77 Å), As–V (2.66 Å) and 3 more higher, though it can misrank them.", "The remaining notes are on the crystal's structure and ground state.", "Calculated moments can open a gap as narrow as this crystal's in one that is really a metal, as r²SCAN's do in TaSe₂, though a real gap may also be wider."]}, "run_times": {"this_property": ["The learned potential PET-OMat, relaxations of a supercell with an antisite pair (72 atoms, 10 defect positions): 38 s on 16 vCPUs (AMD EPYC).", "r²SCAN relaxation in a fixed cell, 5 runs (72 atoms, 12 k-points, spin-polarised): from 2.2 min (4 steps) to 4.5 min (9 steps) on 16 vCPUs (AMD EPYC), summing to 16 min.", "r²SCAN single point, 20 runs (spin-polarised): from 39 s (12 atoms, 270 k-points) to 5.3 min (72 atoms, 45 k-points) on 16 vCPUs (AMD EPYC), summing to 47 min.", "r²SCAN single point (12 atoms, 72 k-points, spin-polarised): 23 s on 4 vCPUs (AMD EPYC).", "Together these used 17 vCPU-hours.", "Its runs, timed or not, include those on the perfect crystal."]}}